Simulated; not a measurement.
{"formula": "Pt5Zn2Ge", "space_group": "Pbam", "property": "optical response and colour of a metal", "method": {"name": "r²SCAN", "program": "dft", "known_error": "In our tests on 21 metals, its reflectance near 633 nm missed the measured one by 4 percentage points in the median, but by 19 to 28 in copper, TiN and AuAl₂, and in an earlier test by 38 in VN."}, "notes": ["The spectrum is that of independent particles, without local fields or spin–orbit coupling. The free electrons' damping isn't calculated, but taken as 0.1 eV. The transitions between bands are smeared by 0.1 eV, and their lifetimes, which would smooth peaks and dips, are left out.", "A reflectance is a flat surface's at normal incidence, and the colour is that of its mirror reflection in daylight. They and ε are means over polarisations. The film is free-standing and has that mean ε, and the sunlight is AM1.5G. The sphere is far smaller than the wavelength, and a value for a range is a mean over photon energy.", "The lowest plasmon is taken as the first energy at which ε₁ rises through zero with an ε₂ under 2, or under 5 if that zero is sharp. The strongest peak of energy loss can lie far higher. Over 8 eV ε₁ often grazes zero, so the plasmon can be many eV wide, and another zero could have counted. Its energy hasn't been tested against measurement."], "values": {"unscreened_plasma_energy_of_free_electrons_eV": 3.13, "least_unscreened_plasma_energy_over_polarisations_eV": 2.72, "polarisation_of_plasmon_and_onset": "along b", "lowest_plasmon_eV": 18.51, "interband_onset_eV": null, "reflectance_percent": {"450 nm": 56, "550 nm": 64, "633 nm": 67, "650 nm": 69}, "permittivity_at_633_nm": {"ε1": -12, "ε2": 26}, "interband_ε2": {"0.5 eV": 31, "0.75 eV": 45, "1 eV": 54, "1.25 eV": 54, "1.5 eV": 58, "2 eV": 25, "3 eV": 12, "5 eV": 7.4}, "plasmonic_quality_−ε1/ε2_at_633_nm": 0.45, "colour_CIELAB": {"L*": 84, "a*": -1, "b*": 7, "C*": 7}, "sunlight_absorbed_by_an_opaque_piece_percent": 36, "daylight_through_a_10_nm_film_percent": 19, "width_of_hyperbolic_range_eV": 0.0, "absorption_of_a_small_sphere_in_water_um2_per_um3": {"400 to 700 nm": 15, "700 to 1350 nm": 2.5}, "mean_interband_ε2_from_800_to_2500_nm": 50}, "structure": {"cell": {"a": 5.519, "b": 10.621, "c": 4.004}, "sites": [["Pt", "2a", 0, 0, 0], ["Pt", "4g", 0.0717, 0.2645, 0], ["Pt", "4h", 0.1959, 0.6049, 0.5], ["Zn", "4h", 0.1658, 0.8556, 0.5], ["Ge", "2c", 0, 0.5, 0]], "relaxed_in": "r²SCAN", "starting_structure": "a calculated one from the Alexandria database"}, "ground_state": {"method": "r²SCAN", "program": "dft", "energy_above_hull_meV_per_atom": 0, "magnetic_order": "none"}, "notes_on_the_results": {"notes": ["The free electrons' plasma energy is 3.13 eV (2.9 along a, 3.7 along b and 2.7 along c). The plasmon is given for light polarised along b, where the crystal conducts best. That polarisation's ε₁ first rises through zero at 0.43 eV, but with an ε₂ of 39 that is too damped to count as a plasmon. The lowest zero that is sharp, or has little loss, is the plasmon at 18.51 eV.", "Up to 8 eV, the mean ε₂ of the transitions between bands has a local peak of 58 at 1.4 eV. For light polarised along b, the ε₂ of the transitions between bands is already over 1 at 0.3 eV, the lowest energy that is looked at, so no onset is given. A clear window, in which it stays under 1 just above the plasmon, is looked for only where the plasmon lies under 5 eV.", "At 633 nm, by axis, ε is −6.9 + 24i along a, −19 + 25i along b and −9.6 + 30i along c. Depending on the polarisation, it reflects 62% along a, 73% along b and 66% along c, a contrast of 11 points.", "The absorption of a small sphere of it in water has no strong, clear peak between 0.5 and 5 eV, but rises to 56 μm² per μm³ by 5 eV. The sphere's plasmon needs ε₁ near −3.5 and a small ε₂.", "From 3.86 eV to 4.36 eV, ε₁ is negative for one polarisation and positive for another, and that is the widest of several such stretches. But to count as hyperbolic it has to be larger in size than ε₂ in both, and no such range is 0.05 eV wide. Within that stretch it comes nearest at 4.04 eV, where ε is −0.61 + 8.8i along a, −0.71 + 7.6i along b and 0.77 + 8.5i along c."]}, "run_times": {"this_property": ["r²SCAN single point with independent-particle optics (16 atoms, 240 k-points, 120-point k-mesh for the optics, 252 bands, k·p interpolation between the k-points): 7.4 min on 4 vCPUs (Intel Xeon)."]}}